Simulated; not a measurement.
{"formula": "LaCuO2", "space_group": "R-3m", "property": "the electronic and static permittivities, Born charges and optical vibrations at Γ", "method": {"name": "the dielectric response, starting from the crystal as relaxed in PBE", "program": "our DFT code", "run_in": "PBE", "as_run": ["Our DFT code calculated the response to a field and the vibrations at Γ by perturbation theory in PBE, for the relaxed crystal."], "by_quantity": ["birefringence: PBE, of the electrons alone, at long wavelengths; in size", "refractive index: PBE, of the electrons alone, at long wavelengths"], "in_general": "Perturbation theory gives the electronic permittivity and, except in most magnets, the Born charges. Where it can't take the ground state's functional, another stands in. Harmonic vibrations give the ions' part. Against measurements, r²SCAN's electronic permittivity was typically 5% off (HSE06's 2%), at worst 31% high or 66% low, and the top frequency 3%. Across 120 crystals, r²SCAN's static permittivity was typically 4% off below 20, and 21% above. Our DFT code gives the electrons' response and force constants. A repeat uses VASP. Our own scripts take slopes where runs give only forces or Berry phases, impose symmetry and sum rules, find the modes, and apply Gonze and Lee's formulas."}, "notes": ["Our DFT code calculated the response to a field and the vibrations at Γ by perturbation theory in PBE, for the relaxed crystal."], "values": {"electronic_permittivity": 4.8, "static_permittivity": 13.3, "refractive_index": 2.19, "birefringence": 0.101, "lowest_optical_vibration_at_Γ_in_cm⁻¹": 110, "highest_vibration_at_Γ_without_the_longitudinal_shift_in_cm⁻¹": 621, "highest_vibration_at_Γ_with_the_longitudinal_shift_in_cm⁻¹": 666}, "structure": {"cell": {"a": 3.866, "c": 17.031}, "sites": [["La", "3a", 0, 0, 0], ["Cu", "3b", 0, 0, 0.5], ["O", "6c", 0, 0, 0.3934]], "relaxed_in": "PBE", "starting_structure": "a measured one from the Crystallography Open Database"}, "notes_on_the_results": {"notes": ["Electronic permittivity ε∞, with the ions held: 4.94 in the plane of a and b and 4.51 along c, with a mean of 4.80. Well below the gap and above the vibrations, the mean gives a refractive index of 2.190, and the birefringence is 0.101, with the lower index for a field along c.", "Born charges in e, as means over directions: La +4.17 (principal values +3.32, +4.60 and +4.60), Cu +0.24 (principal values −0.33, −0.33 and +1.37), O −2.20.", "Static permittivity, with the ions free and the cell held: 15.6 in the plane of a and b and 8.85 along c, with a mean of 13.3. Of the 8.53 that the ions add to the mean, 4.00 comes from the vibration at 267 cm⁻¹ (kinetic energy 86% O), 3.08 from that at 110 cm⁻¹ (67% Cu and 33% La) and 1.04 from that at 189 cm⁻¹ (43% Cu, 41% La and 17% O). The polar vibrations' mean frequency, weighted by what each adds and taken over inverse squares, is 158 cm⁻¹.", "Optical vibrations at Γ, without the longitudinal shift, in cm⁻¹: 110* (×2), 189*, 267* (×2), 287 (×2), 586*, 621. Those marked * are infrared-active. The lowest one's kinetic energy is 67% Cu and 33% La, and the highest one's 100% O. With the field that a long polar wave brings, the highest frequency in any direction is 666 cm⁻¹, and that vibration's kinetic energy is 77% O and 22% Cu."]}, "run_times": {"this_calculation": ["Our DFT code, PBE DFPT Γ-point phonons, permittivity and Born charges with their ground state (4 atoms, 196 k-points, 256-point k-mesh for the field's response in a reduced basis): 57 s on 4 vCPUs (AMD EPYC)."]}}